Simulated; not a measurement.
{"formula": "W3Fe3C", "space_group": "Fd-3m", "property": "magnetic moments under pressure", "method": {"name": "r²SCAN, from cells of slightly less and more volume with the shape and atoms relaxed, at 0 K", "program": "dft", "known_error": "In our tests of r²SCAN on three strongly magnetic metals, the net moment's fall with pressure was within 12% of the measured one in two of them, but three times too small in YFe₂, and in 29 crystals whose d ln m/d ln V was 1 or more, another meta-GGA found no magnetic order in half, and typically differed by a factor of two in the rest."}, "notes": ["The values leave out spin–orbit coupling.", "The remaining notes are on the crystal's structure and ground state.", "r²SCAN puts the magnetic metals Cr, Fe and Co too low in energy beside many of their compounds, so one that has been made can seem unstable, most of all where that element is among its competing phases.", "r²SCAN can give a metal moments that are too large, or that the real one lacks, and can choose the wrong order."], "values": {"log_moment_slope_with_log_volume": 1.32, "hydrostatic_bulk_modulus_GPa": 254}, "structure": {"origin_choice": 2, "cell": {"a": 11.174}, "sites": [["W", "48f", 0.4313, 0.125, 0.125], ["Fe", "16c", 0, 0, 0], ["Fe", "32e", 0.2069, 0.2069, 0.2069], ["C", "16d", 0.5, 0.5, 0.5]], "relaxed_in": "r²SCAN", "starting_structure": "a calculated one from the Materials Project"}, "ground_state": {"method": "r²SCAN", "program": "dft", "energy_above_hull_meV_per_atom": 91, "magnetic_order": "ferromagnetic"}, "notes_on_the_results": {"notes": ["With 2% less and more volume (steps of 0.02 in ln V), and the shape and atoms relaxed, in the same magnetic order, the pressure changes by +5.33 and −4.84 GPa, which is a bulk modulus of 254 GPa.", "The integral of the spin density's size, which is 1.27 μB per atom, changes by −2.67% when squeezed and by +2.60% when stretched, so d ln m/d ln V is 1.32. The net moment changes by −0.205 and +0.193 μB per formula unit."]}, "run_times": {"this_property": ["r²SCAN relaxation in a fixed cell, 3 runs (28 atoms, 7×7×7 k-mesh, spin-polarised): from 56 s (3 steps) to 66 s (4 steps) on 16 vCPUs (AMD EPYC), summing to 3.0 min."]}}